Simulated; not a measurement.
{"formula": "Y3FeIn2Al3", "space_group": "P-62m", "property": "altermagnetism and spin splitting", "method": {"name": "r²SCAN", "program": "dft", "known_error": "Its classing of a given order agreed with a second analysis for all 137 antiferromagnets in our tests, so it is as sure as the calculated order and structure."}, "notes": ["The remaining notes are on the crystal's structure and ground state.", "r²SCAN puts the magnetic metals Cr, Fe and Co too low in energy beside many of their compounds, so one that has been made can seem unstable, most of all where that element is among its competing phases.", "r²SCAN can give a metal moments that are too large, or that the real one lacks, and can choose the wrong order."], "caution": "The crystal's structure or ground state is in some doubt; see the notes after the results.", "values": {"is_altermagnet": false, "largest_spin_moment_within_a_sphere_μB": 2.41}, "structure": {"cell": {"a": 7.187, "c": 4.378}, "sites": [["Y", "3f", 0.4021, 0, 0], ["Fe", "1a", 0, 0, 0], ["In", "2d", "1/3", "2/3", 0.5], ["Al", "3g", 0.7753, 0, 0.5]], "relaxed_in": "r²SCAN", "starting_structure": "a calculated one from the Alexandria database"}, "ground_state": {"method": "r²SCAN", "program": "dft", "energy_above_hull_meV_per_atom": 69, "magnetic_order": "antiferromagnetic"}, "notes_on_the_results": {"notes": ["In the calculated order, spins are parallel out to 4.38 Å, and opposed in 2/3 of the Fe–Fe pairs at 7.19 Å and in 2/3 at 8.42 Å. The real crystal's pattern can be another.", "It isn't an altermagnet, since a translation takes one spin's atoms to the other's, which makes the two spins' bands the same at every k-point. None of the orders that were searched is one.", "The remaining notes are on the crystal's structure and ground state.", "In its magnetic order, a distortion shifts atoms by up to 0.04 Å, which is averaged out in the structure that is given."]}}